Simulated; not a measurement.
{"material": "amorphous Ti₀.₈Lu₀.₂O₁.₉ on GaN", "family": "amorphous insulators on GaN and silicon carbide", "design": {"channel": "GaN", "host": "Ti", "guest": "Lu", "share": 0.2, "nitrogen": 0}, "what": "one periodic stack of amorphous Ti₀.₈Lu₀.₂O₁.₉ and GaN(0001), with two interfaces", "formula": "Ga120Lu8Ti32H18N120O85", "method": "Quenched from the melt with the learned potential PET-MAD, and partly relaxed in r²SCAN with the channel's inner planes held. The barriers use this stack's line-up, HSE06 edges for the channel, and dielectric-dependent PBE0 edges for the vibrating glass. The channel is two mirrored halves, whose backs are capped with hydrogen and face each other across a gap.", "check_against_measurements": {"summary": "Barriers for holes were compared with 18 photoemission values from three groups, mostly of simple oxides on GaN. A change of insulator within one group's values was 0.63 eV off, against 1.03 eV for predicting no change, but among the metal oxides alone it was hardly better than predicting no change. Barriers for electrons failed the same check (1.6 eV off, no better than no change), and oxynitrides, the interface's own dipole and the other properties are unchecked.", "properties": {"barrier for holes": {"bar": "missed, with an error in a change of 0.63 eV, where 0.5 was allowed and predicting no change gives 1.03", "least_change_taken_as_resolved": "0.65 eV"}}, "failed": {"barrier for electrons": "an error in a change of 1.63 eV, against a bar of 0.50 and 1.60 for predicting no change"}}, "known_limit": "Against 12 measured cases on GaN and SiC, ten of this method's conduction edges were within about 0.8 eV, as often high as low. MgO's was about 3 eV too low, and that of an oxide of Al and Ti 1.5 eV too high. So a change in the barrier for electrons between insulators was no better than predicting none.", "caveats": ["By our own rule, a cell is partly crystallised if its cations' strongest Bragg peak is over half a perfect crystal's. Glassy ones have 0.15 to 0.4 of it, and some lie between.", "The hybrid's gaps of these glasses can miss those of real films by about 2 eV either way. Silica's is 9.9 eV against a measured 8.9 (Afanas'ev and Stesmans, 2000), and MgO's barriers on GaN are 2.3 eV for holes and 0.1 for electrons, against a measured 1.2 and 2.8 (Supardan and colleagues, 2019)."], "against_photoemission": "This very pair wasn't compared. In the check's TiO₂ on GaN, the insulator's conduction edge over the channel's valence edge is 0.53 eV above one group's measured value, and the barrier for holes is 0.34 eV above one group's measured value. This design may miss by another amount.", "quench_ps": 14.1, "partly_crystallised": false, "strongest_bragg_peak_of_the_cations": 0.369, "barriers_ev": {"electrons": 0.58, "holes": 0.867}, "r2scan_gap_at_one_k_point_ev": 2.161, "largest_force_left_ev_angstrom": 0.068, "structure_from_learned_potential": {"lattice_angstrom": [[9.567, 5.524, 0.0], [-9.567, 5.524, 0.0], [0.0, 0.0, 46.565]], "sites_fractional": [["Ga", 0.9976, 0.4966, 0.6016], ["Ga", 0.1662, 0.836, 0.601], ["Ga", 0.9994, 0.9987, 0.6036], ["Ga", 0.1686, 0.3351, 0.6023], ["Ga", 0.3365, 0.6656, 0.6007], ["Ga", 0.3356, 0.1669, 0.6007], ["Ga", 0.4977, 0.4982, 0.6023], ["Ga", 0.6683, 0.8359, 0.6023], ["Ga", 0.4988, 0.9983, 0.6018], ["Ga", 0.6679, 0.3379, 0.6045], ["Ga", 0.8364, 0.6672, 0.6041], ["Ga", 0.8357, 0.1641, 0.6032], ["N", 0.1668, 0.6665, 0.5898], ["N", 0.3344, 0.0001, 0.5874], ["N", 0.1663, 0.166, 0.5898], ["N", 0.3331, 0.498, 0.5874], ["N", 0.5017, 0.8344, 0.5875], ["N", 0.5026, 0.3342, 0.5882], ["N", 0.6678, 0.6665, 0.5905], ["N", 0.8355, 0.9999, 0.5884], ["N", 0.6685, 0.1691, 0.5911], ["N", 0.8325, 0.5008, 0.5888], ["N", 0.9979, 0.833, 0.5884], ["N", 0.0002, 0.331, 0.5882], ["Ga", 0.1666, 0.6665, 0.547], ["Ga", 0.3337, 1.0, 0.5462], ["Ga", 0.166, 0.1663, 0.5472], ["Ga", 0.3333, 0.4993, 0.5462], ["Ga", 0.5006, 0.8337, 0.5463], ["Ga", 0.501, 0.3337, 0.5467], ["Ga", 0.6672, 0.6667, 0.5476], ["Ga", 0.8339, 0.0002, 0.5469], ["Ga", 0.6673, 0.1677, 0.5477], ["Ga", 0.8327, 0.5001, 0.5471], ["Ga", 0.999, 0.8332, 0.5468], ["Ga", 0.0, 0.3327, 0.5467], ["N", 0.0, 0.5, 0.533], ["N", 0.1667, 0.8333, 0.533], ["N", 0.0, 0.0, 0.533], ["N", 0.1667, 0.3333, 0.533], ["N", 0.3333, 0.6667, 0.533], ["N", 0.3333, 0.1667, 0.533], ["N", 0.5, 0.5, 0.533], ["N", 0.6667, 0.8333, 0.533], ["N", 0.5, 0.0, 0.533], ["N", 0.6667, 0.3333, 0.533], ["N", 0.8333, 0.6667, 0.533], ["N", 0.8333, 0.1667, 0.533], ["Ga", 0.0, 0.5, 0.491], ["Ga", 0.1667, 0.8333, 0.491], ["Ga", 0.0, 0.0, 0.491], ["Ga", 0.1667, 0.3333, 0.491], ["Ga", 0.3333, 0.6667, 0.491], ["Ga", 0.3333, 0.1667, 0.491], ["Ga", 0.5, 0.5, 0.491], ["Ga", 0.6667, 0.8333, 0.491], ["Ga", 0.5, 0.0, 0.491], ["Ga", 0.6667, 0.3333, 0.491], ["Ga", 0.8333, 0.6667, 0.491], ["Ga", 0.8333, 0.1667, 0.491], ["N", 0.1667, 0.6667, 0.4772], ["N", 0.3333, 1.0, 0.4772], ["N", 0.1667, 0.1667, 0.4772], ["N", 0.3333, 0.5, 0.4772], ["N", 0.5, 0.8333, 0.4772], ["N", 0.5, 0.3333, 0.4772], ["N", 0.6667, 0.6667, 0.4772], ["N", 0.8333, 1.0, 0.4772], ["N", 0.6667, 0.1667, 0.4772], ["N", 0.8333, 0.5, 0.4772], ["N", 0.0, 0.8333, 0.4772], ["N", 1.0, 0.3333, 0.4772], ["Ga", 0.1667, 0.6667, 0.4352], ["Ga", 0.3333, 1.0, 0.4352], ["Ga", 0.1667, 0.1667, 0.4352], ["Ga", 0.3333, 0.5, 0.4352], ["Ga", 0.5, 0.8333, 0.4352], ["Ga", 0.5, 0.3333, 0.4352], ["Ga", 0.6667, 0.6667, 0.4352], ["Ga", 0.8333, 1.0, 0.4352], ["Ga", 0.6667, 0.1667, 0.4352], ["Ga", 0.8333, 0.5, 0.4352], ["Ga", 0.0, 0.8333, 0.4352], ["Ga", 1.0, 0.3333, 0.4352], ["N", 0.0, 0.5, 0.4215], ["N", 0.1667, 0.8333, 0.4215], ["N", 0.0, 0.0, 0.4215], ["N", 0.1667, 0.3333, 0.4215], ["N", 0.3333, 0.6667, 0.4215], ["N", 0.3333, 0.1667, 0.4215], ["N", 0.5, 0.5, 0.4215], ["N", 0.6667, 0.8333, 0.4215], ["N", 0.5, 0.0, 0.4215], ["N", 0.6667, 0.3333, 0.4215], ["N", 0.8333, 0.6667, 0.4215], ["N", 0.8333, 0.1667, 0.4215], ["Ga", 0.0, 0.5, 0.3794], ["Ga", 0.1667, 0.8333, 0.3794], ["Ga", 0.0, 0.0, 0.3794], ["Ga", 0.1667, 0.3333, 0.3794], ["Ga", 0.3333, 0.6667, 0.3794], ["Ga", 0.3333, 0.1667, 0.3794], ["Ga", 0.5, 0.5, 0.3794], ["Ga", 0.6667, 0.8333, 0.3794], ["Ga", 0.5, 0.0, 0.3794], ["Ga", 0.6667, 0.3333, 0.3794], ["Ga", 0.8333, 0.6667, 0.3794], ["Ga", 0.8333, 0.1667, 0.3794], ["N", 0.1667, 0.6667, 0.3657], ["N", 0.3333, 1.0, 0.3657], ["N", 0.1667, 0.1667, 0.3657], ["N", 0.3333, 0.5, 0.3657], ["N", 0.5, 0.8333, 0.3657], ["N", 0.5, 0.3333, 0.3657], ["N", 0.6667, 0.6667, 0.3657], ["N", 0.8333, 1.0, 0.3657], ["N", 0.6667, 0.1667, 0.3657], ["N", 0.8333, 0.5, 0.3657], ["N", 0.0, 0.8333, 0.3657], ["N", 1.0, 0.3333, 0.3657], ["H", 0.3333, 1.0, 0.3438], ["H", 0.1667, 0.1667, 0.3438], ["H", 0.3333, 0.5, 0.3438], ["H", 0.5, 0.8333, 0.3438], ["H", 0.6667, 0.6667, 0.3438], ["H", 0.6667, 0.1667, 0.3438], ["H", 0.8333, 0.5, 0.3438], ["H", 0.0, 0.8333, 0.3438], ["H", 1.0, 0.3333, 0.3438], ["Ga", 0.9965, 0.5017, 0.0009], ["Ga", 0.1676, 0.834, 0.0003], ["Ga", 0.9957, 0.0015, 0.0012], ["Ga", 0.1623, 0.332, 0.9992], ["Ga", 0.3289, 0.6635, 0.0005], ["Ga", 0.3287, 0.1639, 0.9987], ["Ga", 0.4899, 0.4932, 0.9958], ["Ga", 0.662, 0.84, 0.9971], ["Ga", 0.4961, 0.0016, 0.0009], ["Ga", 0.6669, 0.3388, 0.9963], ["Ga", 0.829, 0.6672, 0.006], ["Ga", 0.8286, 0.1685, 0.0026], ["N", 0.163, 0.6663, 0.0146], ["N", 0.3296, 0.9999, 0.0145], ["N", 0.164, 0.1662, 0.0141], ["N", 0.3291, 0.4973, 0.0135], ["N", 0.4948, 0.8322, 0.0136], ["N", 0.4993, 0.3322, 0.012], ["N", 0.66, 0.6679, 0.0106], ["N", 0.8269, 0.999, 0.0148], ["N", 0.6631, 0.1728, 0.0137], ["N", 0.8293, 0.5008, 0.0143], ["N", 0.9985, 0.8337, 0.0132], ["N", 0.9975, 0.336, 0.0139], ["Ga", 0.1667, 0.6667, 0.0559], ["Ga", 0.3332, 0.0007, 0.0558], ["Ga", 0.1673, 0.1673, 0.0556], ["Ga", 0.3328, 0.4992, 0.0551], ["Ga", 0.4994, 0.8332, 0.0554], ["Ga", 0.5003, 0.3331, 0.0542], ["Ga", 0.663, 0.6666, 0.0551], ["Ga", 0.8319, 0.9993, 0.056], ["Ga", 0.6659, 0.1682, 0.0555], ["Ga", 0.8324, 0.498, 0.0564], ["Ga", 0.0016, 0.8348, 0.0563], ["Ga", 0.0007, 0.3339, 0.0558], ["N", 0.0, 0.5, 0.0695], ["N", 0.1667, 0.8333, 0.0695], ["N", 0.0, 0.0, 0.0695], ["N", 0.1667, 0.3333, 0.0695], ["N", 0.3333, 0.6667, 0.0695], ["N", 0.3333, 0.1667, 0.0695], ["N", 0.5, 0.5, 0.0695], ["N", 0.6667, 0.8333, 0.0695], ["N", 0.5, 0.0, 0.0695], ["N", 0.6667, 0.3333, 0.0695], ["N", 0.8333, 0.6667, 0.0695], ["N", 0.8333, 0.1667, 0.0695], ["Ga", 0.0, 0.5, 0.1115], ["Ga", 0.1667, 0.8333, 0.1115], ["Ga", 0.0, 0.0, 0.1115], ["Ga", 0.1667, 0.3333, 0.1115], ["Ga", 0.3333, 0.6667, 0.1115], ["Ga", 0.3333, 0.1667, 0.1115], ["Ga", 0.5, 0.5, 0.1115], ["Ga", 0.6667, 0.8333, 0.1115], ["Ga", 0.5, 0.0, 0.1115], ["Ga", 0.6667, 0.3333, 0.1115], ["Ga", 0.8333, 0.6667, 0.1115], ["Ga", 0.8333, 0.1667, 0.1115], ["N", 0.1667, 0.6667, 0.1253], ["N", 0.3333, 1.0, 0.1253], ["N", 0.1667, 0.1667, 0.1253], ["N", 0.3333, 0.5, 0.1253], ["N", 0.5, 0.8333, 0.1253], ["N", 0.5, 0.3333, 0.1253], ["N", 0.6667, 0.6667, 0.1253], ["N", 0.8333, 1.0, 0.1253], ["N", 0.6667, 0.1667, 0.1253], ["N", 0.8333, 0.5, 0.1253], ["N", 0.0, 0.8333, 0.1253], ["N", 1.0, 0.3333, 0.1253], ["Ga", 0.1667, 0.6667, 0.1673], ["Ga", 0.3333, 1.0, 0.1673], ["Ga", 0.1667, 0.1667, 0.1673], ["Ga", 0.3333, 0.5, 0.1673], ["Ga", 0.5, 0.8333, 0.1673], ["Ga", 0.5, 0.3333, 0.1673], ["Ga", 0.6667, 0.6667, 0.1673], ["Ga", 0.8333, 1.0, 0.1673], ["Ga", 0.6667, 0.1667, 0.1673], ["Ga", 0.8333, 0.5, 0.1673], ["Ga", 0.0, 0.8333, 0.1673], ["Ga", 1.0, 0.3333, 0.1673], ["N", 0.0, 0.5, 0.1811], ["N", 0.1667, 0.8333, 0.1811], ["N", 0.0, 0.0, 0.1811], ["N", 0.1667, 0.3333, 0.1811], ["N", 0.3333, 0.6667, 0.1811], ["N", 0.3333, 0.1667, 0.1811], ["N", 0.5, 0.5, 0.1811], ["N", 0.6667, 0.8333, 0.1811], ["N", 0.5, 0.0, 0.1811], ["N", 0.6667, 0.3333, 0.1811], ["N", 0.8333, 0.6667, 0.1811], ["N", 0.8333, 0.1667, 0.1811], ["Ga", 0.0, 0.5, 0.2231], ["Ga", 0.1667, 0.8333, 0.2231], ["Ga", 0.0, 0.0, 0.2231], ["Ga", 0.1667, 0.3333, 0.2231], ["Ga", 0.3333, 0.6667, 0.2231], ["Ga", 0.3333, 0.1667, 0.2231], ["Ga", 0.5, 0.5, 0.2231], ["Ga", 0.6667, 0.8333, 0.2231], ["Ga", 0.5, 0.0, 0.2231], ["Ga", 0.6667, 0.3333, 0.2231], ["Ga", 0.8333, 0.6667, 0.2231], ["Ga", 0.8333, 0.1667, 0.2231], ["N", 0.1667, 0.6667, 0.2368], ["N", 0.3333, 1.0, 0.2368], ["N", 0.1667, 0.1667, 0.2368], ["N", 0.3333, 0.5, 0.2368], ["N", 0.5, 0.8333, 0.2368], ["N", 0.5, 0.3333, 0.2368], ["N", 0.6667, 0.6667, 0.2368], ["N", 0.8333, 1.0, 0.2368], ["N", 0.6667, 0.1667, 0.2368], ["N", 0.8333, 0.5, 0.2368], ["N", 0.0, 0.8333, 0.2368], ["N", 1.0, 0.3333, 0.2368], ["H", 0.3333, 1.0, 0.2588], ["H", 0.1667, 0.1667, 0.2588], ["H", 0.3333, 0.5, 0.2588], ["H", 0.5, 0.8333, 0.2588], ["H", 0.6667, 0.6667, 0.2588], ["H", 0.6667, 0.1667, 0.2588], ["H", 0.8333, 0.5, 0.2588], ["H", 0.0, 0.8333, 0.2588], ["H", 1.0, 0.3333, 0.2588], ["O", 0.2275, 0.7383, 0.7326], ["O", 0.1457, 0.9617, 0.8979], ["O", 0.1733, 0.9612, 0.6901], ["O", 0.8786, 0.3725, 0.6879], ["Ti", 0.734, 0.813, 0.8517], ["O", 0.9668, 0.2175, 0.7534], ["Ti", 0.3433, 0.2942, 0.845], ["Ti", 0.9902, 0.8422, 0.6665], ["O", 0.5763, 0.0659, 0.9084], ["O", 0.2892, 0.4357, 0.8369], ["O", 0.4502, 0.4558, 0.9587], ["O", 0.7102, 0.4818, 0.6974], ["O", 0.0911, 0.149, 0.9159], ["O", 0.7526, 0.0174, 0.7845], ["Ti", 0.3144, 0.9778, 0.6641], ["O", 0.7769, 0.2891, 0.7443], ["Ti", 0.3636, 0.8501, 0.7632], ["Ti", 0.0673, 0.6397, 0.763], ["O", 0.1671, 0.3601, 0.642], ["O", 0.8181, 0.0681, 0.9152], ["O", 0.98, 0.976, 0.6435], ["O", 0.5741, 0.1125, 0.856], ["O", 0.6825, 0.9391, 0.8514], ["Ti", 0.4494, 0.9491, 0.8359], ["Ti", 0.1104, 0.1102, 0.8795], ["O", 0.3212, 0.4434, 0.7641], ["O", 0.5757, 0.6595, 0.8655], ["Ti", 0.6629, 0.0291, 0.9414], ["Lu", 0.6287, 0.7833, 0.719], ["Ti", 0.6316, 0.3925, 0.8172], ["O", 0.2385, 0.1337, 0.7656], ["O", 0.229, 0.6297, 0.7813], ["O", 0.644, 0.9424, 0.6879], ["Ti", 0.0001, 0.3329, 0.6614], ["O", 0.184, 0.8294, 0.7758], ["O", 0.866, 0.267, 0.836], ["Ti", 0.8308, 0.5003, 0.67], ["O", 0.8203, 0.167, 0.9627], ["O", 0.3769, 0.6601, 0.6389], ["Lu", 0.7129, 0.4408, 0.7437], ["Ti", 0.8843, 0.0248, 0.7587], ["O", 0.1266, 0.2908, 0.9605], ["O", 0.4344, 0.334, 0.8066], ["O", 0.0092, 0.6642, 0.6856], ["O", 0.9922, 0.5295, 0.9614], ["O", 0.0842, 0.3487, 0.8027], ["O", 0.2602, 0.7842, 0.9107], ["O", 0.0561, 0.7176, 0.865], ["Lu", 0.1477, 0.9688, 0.8019], ["O", 0.4277, 0.0078, 0.7457], ["O", 0.0043, 0.1891, 0.8659], ["O", 0.47, 0.6625, 0.687], ["O", 0.8688, 0.671, 0.6439], ["Ti", 0.1805, 0.6429, 0.8828], ["O", 0.4534, 0.6571, 0.8102], ["Lu", 0.3451, 0.0016, 0.9318], ["O", 0.6889, 0.5297, 0.7868], ["Ti", 0.4785, 0.3092, 0.6646], ["Ti", 0.9264, 0.3145, 0.7238], ["O", 0.2899, 0.5589, 0.8849], ["O", 0.3693, 0.3624, 0.6873], ["O", 0.5063, 0.0252, 0.9617], ["Ti", 0.8294, 0.726, 0.7827], ["O", 0.9611, 0.5134, 0.7934], ["O", 0.4857, 0.906, 0.7986], ["O", 0.439, 0.2079, 0.9106], ["Ti", 0.0521, 0.3441, 0.8409], ["O", 0.0535, 0.5354, 0.9104], ["O", 0.8894, 0.6517, 0.9178], ["O", 0.2836, 0.2758, 0.8824], ["O", 0.9053, 0.6554, 0.7537], ["O", 0.4647, 0.9631, 0.641], ["O", 0.1633, 0.8743, 0.6397], ["O", 0.3171, 0.8137, 0.6801], ["O", 0.7918, 0.5019, 0.8403], ["O", 0.3016, 0.1334, 0.9601], ["O", 0.9678, 0.752, 0.8123], ["O", 0.0341, 0.4992, 0.7336], ["O", 0.1833, 0.8261, 0.9608], ["Ti", 0.8265, 0.0085, 0.675], ["O", 0.966, 0.9306, 0.7758], ["Ti", 0.3734, 0.3129, 0.7696], ["O", 0.2912, 0.6399, 0.9615], ["O", 0.1871, 0.1264, 0.8379], ["Ti", 0.5737, 0.227, 0.8874], ["Lu", 0.3127, 0.2964, 0.9336], ["O", 0.6611, 0.3715, 0.6445], ["Ti", 0.967, 0.1334, 0.9441], ["O", 0.3636, 0.7717, 0.8542], ["Lu", 0.3247, 0.0945, 0.7253], ["Ti", 0.5977, 0.8179, 0.7885], ["Ti", 0.3438, 0.4936, 0.6677], ["Ti", 0.1629, 0.6547, 0.6981], ["O", 0.4624, 0.4597, 0.6409], ["O", 0.6603, 0.2767, 0.798], ["O", 0.8669, 0.16, 0.6427], ["O", 0.9548, 0.9898, 0.9628], ["Ti", 0.4053, 0.6254, 0.8541], ["O", 0.4478, 0.1522, 0.6869], ["O", 0.9524, 0.1947, 0.6919], ["O", 0.7192, 0.3979, 0.9577], ["O", 0.7062, 0.7646, 0.761], ["O", 0.6425, 0.8756, 0.959], ["O", 0.0867, 0.5256, 0.8473], ["Ti", 0.2742, 0.5101, 0.7948], ["Lu", 0.8447, 0.2588, 0.7894], ["Ti", 0.9934, 0.7956, 0.8911], ["O", 0.4991, 0.7908, 0.7533], ["O", 0.9585, 0.4545, 0.6399], ["Ti", 0.8512, 0.4764, 0.9301], ["O", 0.8463, 0.8476, 0.6856], ["O", 0.5218, 0.3208, 0.8551], ["Ti", 0.1672, 0.6652, 0.9435], ["O", 0.4859, 0.3124, 0.7419], ["O", 0.6651, 0.8684, 0.641], ["O", 0.7566, 0.343, 0.8993], ["O", 0.8202, 0.98, 0.7237], ["O", 0.1739, 0.4998, 0.6841], ["Lu", 0.7725, 0.128, 0.8747], ["O", 0.3595, 0.1633, 0.6401], ["Ti", 0.9664, 0.5973, 0.8299], ["O", 0.9063, 0.8775, 0.8713], ["O", 0.3149, 0.9759, 0.8273], ["O", 0.7335, 0.782, 0.8136], ["Ti", 0.4952, 0.8223, 0.6606]]}, "structure_after_r2scan": {"lattice_angstrom": [[9.567, 5.524, 0.0], [-9.567, 5.524, 0.0], [0.0, 0.0, 46.565]], "sites_fractional": [["Ga", 0.9985, 0.4964, 0.6018], ["Ga", 0.167, 0.836, 0.6013], ["Ga", 0.9996, 0.998, 0.6038], ["Ga", 0.1695, 0.3352, 0.6024], ["Ga", 0.3391, 0.6658, 0.6015], ["Ga", 0.3361, 0.1664, 0.6009], ["Ga", 0.4986, 0.4976, 0.6021], ["Ga", 0.6694, 0.8365, 0.602], ["Ga", 0.5, 0.9979, 0.6022], ["Ga", 0.6688, 0.3381, 0.6048], ["Ga", 0.8381, 0.6671, 0.6046], ["Ga", 0.8373, 0.1649, 0.6021], ["N", 0.1687, 0.6667, 0.5903], ["N", 0.3355, 0.9997, 0.5877], ["N", 0.1669, 0.1655, 0.5899], ["N", 0.3343, 0.4984, 0.5875], ["N", 0.5026, 0.8345, 0.5876], ["N", 0.5034, 0.3334, 0.5883], ["N", 0.6693, 0.6666, 0.5907], ["N", 0.8367, 0.9998, 0.588], ["N", 0.669, 0.1692, 0.591], ["N", 0.8334, 0.5008, 0.589], ["N", 0.9989, 0.8329, 0.5886], ["N", 0.0021, 0.3322, 0.5879], ["Ga", 0.167, 0.6666, 0.5472], ["Ga", 0.3339, 1.0, 0.5463], ["Ga", 0.166, 0.1663, 0.5473], ["Ga", 0.3333, 0.4994, 0.5463], ["Ga", 0.5006, 0.8337, 0.5464], ["Ga", 0.5011, 0.3336, 0.5468], ["Ga", 0.6675, 0.6667, 0.5477], ["Ga", 0.8342, 0.0, 0.5467], ["Ga", 0.6671, 0.1677, 0.5477], ["Ga", 0.8327, 0.5002, 0.5472], ["Ga", 0.999, 0.8332, 0.547], ["Ga", 0.0005, 0.3331, 0.5466], ["N", 0.0, 0.5, 0.533], ["N", 0.1667, 0.8333, 0.533], ["N", 0.0, 0.0, 0.533], ["N", 0.1667, 0.3333, 0.533], ["N", 0.3333, 0.6667, 0.533], ["N", 0.3333, 0.1667, 0.533], ["N", 0.5, 0.5, 0.533], ["N", 0.6667, 0.8333, 0.533], ["N", 0.5, 0.0, 0.533], ["N", 0.6667, 0.3333, 0.533], ["N", 0.8333, 0.6667, 0.533], ["N", 0.8333, 0.1667, 0.533], ["Ga", 0.0, 0.5, 0.491], ["Ga", 0.1667, 0.8333, 0.491], ["Ga", 0.0, 0.0, 0.491], ["Ga", 0.1667, 0.3333, 0.491], ["Ga", 0.3333, 0.6667, 0.491], ["Ga", 0.3333, 0.1667, 0.491], ["Ga", 0.5, 0.5, 0.491], ["Ga", 0.6667, 0.8333, 0.491], ["Ga", 0.5, 0.0, 0.491], ["Ga", 0.6667, 0.3333, 0.491], ["Ga", 0.8333, 0.6667, 0.491], ["Ga", 0.8333, 0.1667, 0.491], ["N", 0.1667, 0.6667, 0.4772], ["N", 0.3333, 1.0, 0.4772], ["N", 0.1667, 0.1667, 0.4772], ["N", 0.3333, 0.5, 0.4772], ["N", 0.5, 0.8333, 0.4772], ["N", 0.5, 0.3333, 0.4772], ["N", 0.6667, 0.6667, 0.4772], ["N", 0.8333, 1.0, 0.4772], ["N", 0.6667, 0.1667, 0.4772], ["N", 0.8333, 0.5, 0.4772], ["N", 0.0, 0.8333, 0.4772], ["N", 1.0, 0.3333, 0.4772], ["Ga", 0.1667, 0.6667, 0.4352], ["Ga", 0.3333, 1.0, 0.4352], ["Ga", 0.1667, 0.1667, 0.4352], ["Ga", 0.3333, 0.5, 0.4352], ["Ga", 0.5, 0.8333, 0.4352], ["Ga", 0.5, 0.3333, 0.4352], ["Ga", 0.6667, 0.6667, 0.4352], ["Ga", 0.8333, 1.0, 0.4352], ["Ga", 0.6667, 0.1667, 0.4352], ["Ga", 0.8333, 0.5, 0.4352], ["Ga", 0.0, 0.8333, 0.4352], ["Ga", 1.0, 0.3333, 0.4352], ["N", 0.0, 0.5, 0.4215], ["N", 0.1667, 0.8333, 0.4215], ["N", 0.0, 0.0, 0.4215], ["N", 0.1667, 0.3333, 0.4215], ["N", 0.3333, 0.6667, 0.4215], ["N", 0.3333, 0.1667, 0.4215], ["N", 0.5, 0.5, 0.4215], ["N", 0.6667, 0.8333, 0.4215], ["N", 0.5, 0.0, 0.4215], ["N", 0.6667, 0.3333, 0.4215], ["N", 0.8333, 0.6667, 0.4215], ["N", 0.8333, 0.1667, 0.4215], ["Ga", 0.0, 0.5, 0.3794], ["Ga", 0.1667, 0.8333, 0.3794], ["Ga", 0.0, 0.0, 0.3794], ["Ga", 0.1667, 0.3333, 0.3794], ["Ga", 0.3333, 0.6667, 0.3794], ["Ga", 0.3333, 0.1667, 0.3794], ["Ga", 0.5, 0.5, 0.3794], ["Ga", 0.6667, 0.8333, 0.3794], ["Ga", 0.5, 0.0, 0.3794], ["Ga", 0.6667, 0.3333, 0.3794], ["Ga", 0.8333, 0.6667, 0.3794], ["Ga", 0.8333, 0.1667, 0.3794], ["N", 0.1667, 0.6667, 0.3657], ["N", 0.3333, 1.0, 0.3657], ["N", 0.1667, 0.1667, 0.3657], ["N", 0.3333, 0.5, 0.3657], ["N", 0.5, 0.8333, 0.3657], ["N", 0.5, 0.3333, 0.3657], ["N", 0.6667, 0.6667, 0.3657], ["N", 0.8333, 1.0, 0.3657], ["N", 0.6667, 0.1667, 0.3657], ["N", 0.8333, 0.5, 0.3657], ["N", 0.0, 0.8333, 0.3657], ["N", 1.0, 0.3333, 0.3657], ["H", 0.3333, 1.0, 0.3438], ["H", 0.1667, 0.1667, 0.3438], ["H", 0.3333, 0.5, 0.3438], ["H", 0.5, 0.8333, 0.3438], ["H", 0.6667, 0.6667, 0.3438], ["H", 0.6667, 0.1667, 0.3438], ["H", 0.8333, 0.5, 0.3438], ["H", 0.0, 0.8333, 0.3438], ["H", 1.0, 0.3333, 0.3438], ["Ga", 0.9992, 0.5016, 0.0011], ["Ga", 0.1699, 0.8336, 0.0], ["Ga", 0.9978, 0.0018, 0.0014], ["Ga", 0.1649, 0.3319, 0.999], ["Ga", 0.3318, 0.6638, 0.0008], ["Ga", 0.3309, 0.1634, 0.9987], ["Ga", 0.4924, 0.4932, 0.9961], ["Ga", 0.6643, 0.8396, 0.9976], ["Ga", 0.4995, 0.0023, 0.0011], ["Ga", 0.6695, 0.3389, 0.9966], ["Ga", 0.831, 0.6675, 0.0057], ["Ga", 0.8314, 0.1685, 0.0023], ["N", 0.1655, 0.6665, 0.0147], ["N", 0.3319, 0.9994, 0.0143], ["N", 0.1664, 0.1664, 0.0141], ["N", 0.3312, 0.4971, 0.0136], ["N", 0.4974, 0.8328, 0.0137], ["N", 0.5015, 0.3318, 0.0121], ["N", 0.662, 0.6677, 0.011], ["N", 0.8293, 0.9994, 0.0148], ["N", 0.6665, 0.1733, 0.0138], ["N", 0.8323, 0.5016, 0.0143], ["N", 0.001, 0.8339, 0.0132], ["N", 0.0001, 0.3358, 0.0139], ["Ga", 0.167, 0.6669, 0.0559], ["Ga", 0.3334, 0.0006, 0.0557], ["Ga", 0.1676, 0.1675, 0.0555], ["Ga", 0.3329, 0.499, 0.0552], ["Ga", 0.4996, 0.8333, 0.0555], ["Ga", 0.5005, 0.3329, 0.0543], ["Ga", 0.6633, 0.6666, 0.0551], ["Ga", 0.8322, 0.9995, 0.056], ["Ga", 0.6664, 0.1683, 0.0555], ["Ga", 0.8326, 0.4981, 0.0563], ["Ga", 0.0019, 0.8348, 0.0561], ["Ga", 0.001, 0.3337, 0.0557], ["N", 0.0, 0.5, 0.0695], ["N", 0.1667, 0.8333, 0.0695], ["N", 0.0, 0.0, 0.0695], ["N", 0.1667, 0.3333, 0.0695], ["N", 0.3333, 0.6667, 0.0695], ["N", 0.3333, 0.1667, 0.0695], ["N", 0.5, 0.5, 0.0695], ["N", 0.6667, 0.8333, 0.0695], ["N", 0.5, 0.0, 0.0695], ["N", 0.6667, 0.3333, 0.0695], ["N", 0.8333, 0.6667, 0.0695], ["N", 0.8333, 0.1667, 0.0695], ["Ga", 0.0, 0.5, 0.1115], ["Ga", 0.1667, 0.8333, 0.1115], ["Ga", 0.0, 0.0, 0.1115], ["Ga", 0.1667, 0.3333, 0.1115], ["Ga", 0.3333, 0.6667, 0.1115], ["Ga", 0.3333, 0.1667, 0.1115], ["Ga", 0.5, 0.5, 0.1115], ["Ga", 0.6667, 0.8333, 0.1115], ["Ga", 0.5, 0.0, 0.1115], ["Ga", 0.6667, 0.3333, 0.1115], ["Ga", 0.8333, 0.6667, 0.1115], ["Ga", 0.8333, 0.1667, 0.1115], ["N", 0.1667, 0.6667, 0.1253], ["N", 0.3333, 1.0, 0.1253], ["N", 0.1667, 0.1667, 0.1253], ["N", 0.3333, 0.5, 0.1253], ["N", 0.5, 0.8333, 0.1253], ["N", 0.5, 0.3333, 0.1253], ["N", 0.6667, 0.6667, 0.1253], ["N", 0.8333, 1.0, 0.1253], ["N", 0.6667, 0.1667, 0.1253], ["N", 0.8333, 0.5, 0.1253], ["N", 0.0, 0.8333, 0.1253], ["N", 1.0, 0.3333, 0.1253], ["Ga", 0.1667, 0.6667, 0.1673], ["Ga", 0.3333, 1.0, 0.1673], ["Ga", 0.1667, 0.1667, 0.1673], ["Ga", 0.3333, 0.5, 0.1673], ["Ga", 0.5, 0.8333, 0.1673], ["Ga", 0.5, 0.3333, 0.1673], ["Ga", 0.6667, 0.6667, 0.1673], ["Ga", 0.8333, 1.0, 0.1673], ["Ga", 0.6667, 0.1667, 0.1673], ["Ga", 0.8333, 0.5, 0.1673], ["Ga", 0.0, 0.8333, 0.1673], ["Ga", 1.0, 0.3333, 0.1673], ["N", 0.0, 0.5, 0.1811], ["N", 0.1667, 0.8333, 0.1811], ["N", 0.0, 0.0, 0.1811], ["N", 0.1667, 0.3333, 0.1811], ["N", 0.3333, 0.6667, 0.1811], ["N", 0.3333, 0.1667, 0.1811], ["N", 0.5, 0.5, 0.1811], ["N", 0.6667, 0.8333, 0.1811], ["N", 0.5, 0.0, 0.1811], ["N", 0.6667, 0.3333, 0.1811], ["N", 0.8333, 0.6667, 0.1811], ["N", 0.8333, 0.1667, 0.1811], ["Ga", 0.0, 0.5, 0.2231], ["Ga", 0.1667, 0.8333, 0.2231], ["Ga", 0.0, 0.0, 0.2231], ["Ga", 0.1667, 0.3333, 0.2231], ["Ga", 0.3333, 0.6667, 0.2231], ["Ga", 0.3333, 0.1667, 0.2231], ["Ga", 0.5, 0.5, 0.2231], ["Ga", 0.6667, 0.8333, 0.2231], ["Ga", 0.5, 0.0, 0.2231], ["Ga", 0.6667, 0.3333, 0.2231], ["Ga", 0.8333, 0.6667, 0.2231], ["Ga", 0.8333, 0.1667, 0.2231], ["N", 0.1667, 0.6667, 0.2368], ["N", 0.3333, 1.0, 0.2368], ["N", 0.1667, 0.1667, 0.2368], ["N", 0.3333, 0.5, 0.2368], ["N", 0.5, 0.8333, 0.2368], ["N", 0.5, 0.3333, 0.2368], ["N", 0.6667, 0.6667, 0.2368], ["N", 0.8333, 1.0, 0.2368], ["N", 0.6667, 0.1667, 0.2368], ["N", 0.8333, 0.5, 0.2368], ["N", 0.0, 0.8333, 0.2368], ["N", 1.0, 0.3333, 0.2368], ["H", 0.3333, 1.0, 0.2588], ["H", 0.1667, 0.1667, 0.2588], ["H", 0.3333, 0.5, 0.2588], ["H", 0.5, 0.8333, 0.2588], ["H", 0.6667, 0.6667, 0.2588], ["H", 0.6667, 0.1667, 0.2588], ["H", 0.8333, 0.5, 0.2588], ["H", 0.0, 0.8333, 0.2588], ["H", 1.0, 0.3333, 0.2588], ["O", 0.2434, 0.7316, 0.7326], ["O", 0.1626, 0.9575, 0.8985], ["O", 0.1782, 0.9546, 0.6907], ["O", 0.8883, 0.3727, 0.6882], ["Ti", 0.7511, 0.7993, 0.8517], ["O", 0.987, 0.223, 0.7532], ["Ti", 0.3598, 0.2851, 0.8454], ["Ti", 0.9988, 0.8379, 0.6674], ["O", 0.5768, 0.0527, 0.9088], ["O", 0.3085, 0.4284, 0.837], ["O", 0.4586, 0.4567, 0.959], ["O", 0.7249, 0.4878, 0.6982], ["O", 0.1017, 0.1439, 0.9161], ["O", 0.7755, 0.0105, 0.7858], ["Ti", 0.322, 0.9805, 0.6637], ["O", 0.7906, 0.2854, 0.7449], ["Ti", 0.3838, 0.842, 0.7632], ["Ti", 0.0853, 0.6317, 0.7636], ["O", 0.1711, 0.3598, 0.642], ["O", 0.8266, 0.0672, 0.9155], ["O", 0.976, 0.9731, 0.6436], ["O", 0.5903, 0.1016, 0.8563], ["O", 0.702, 0.9266, 0.8522], ["Ti", 0.4656, 0.9402, 0.8359], ["Ti", 0.126, 0.1018, 0.88], ["O", 0.3388, 0.4323, 0.7648], ["O", 0.5927, 0.6456, 0.865], ["Ti", 0.6694, 0.025, 0.9414], ["Lu", 0.6525, 0.7773, 0.7187], ["Ti", 0.6485, 0.3793, 0.8177], ["O", 0.2517, 0.121, 0.7661], ["O", 0.2445, 0.6184, 0.7812], ["O", 0.6575, 0.9373, 0.6883], ["Ti", 0.003, 0.3294, 0.6611], ["O", 0.2043, 0.8229, 0.7761], ["O", 0.8838, 0.2615, 0.8364], ["Ti", 0.8386, 0.4996, 0.6699], ["O", 0.8272, 0.1663, 0.9625], ["O", 0.3873, 0.6626, 0.6393], ["Lu", 0.7284, 0.438, 0.7437], ["Ti", 0.9127, 0.031, 0.7606], ["O", 0.1343, 0.2918, 0.9603], ["O", 0.4501, 0.3197, 0.807], ["O", 0.0175, 0.6648, 0.6854], ["O", 0.9997, 0.5232, 0.9615], ["O", 0.1028, 0.3362, 0.8033], ["O", 0.2683, 0.7777, 0.9108], ["O", 0.0726, 0.7066, 0.8656], ["Lu", 0.1614, 0.9559, 0.8027], ["O", 0.4485, 0.9999, 0.7454], ["O", 0.0163, 0.1764, 0.8659], ["O", 0.479, 0.6638, 0.6873], ["O", 0.8738, 0.6693, 0.6443], ["Ti", 0.1959, 0.6319, 0.8835], ["O", 0.4711, 0.6483, 0.8099], ["Lu", 0.3529, 0.9982, 0.9319], ["O", 0.7067, 0.5133, 0.7876], ["Ti", 0.4802, 0.3091, 0.6643], ["Ti", 0.9367, 0.3092, 0.7237], ["O", 0.3087, 0.5512, 0.8856], ["O", 0.3795, 0.3667, 0.6874], ["O", 0.515, 0.0252, 0.9621], ["Ti", 0.8438, 0.7161, 0.7827], ["O", 0.9771, 0.5011, 0.7935], ["O", 0.5017, 0.8949, 0.7987], ["O", 0.453, 0.2057, 0.9114], ["Ti", 0.0688, 0.3337, 0.8413], ["O", 0.0688, 0.5263, 0.9108], ["O", 0.9056, 0.6457, 0.9184], ["O", 0.2964, 0.2694, 0.8827], ["O", 0.9232, 0.6483, 0.7545], ["O", 0.4693, 0.9638, 0.6414], ["O", 0.1647, 0.8758, 0.6399], ["O", 0.3252, 0.8139, 0.6802], ["O", 0.8082, 0.4877, 0.8413], ["O", 0.3082, 0.1327, 0.96], ["O", 0.9843, 0.7396, 0.8131], ["O", 0.0454, 0.4964, 0.7328], ["O", 0.187, 0.8227, 0.9606], ["Ti", 0.8329, 0.0026, 0.6698], ["O", 0.9773, 0.9165, 0.7767], ["Ti", 0.3892, 0.3007, 0.7701], ["O", 0.3001, 0.6412, 0.9618], ["O", 0.203, 0.1164, 0.8387], ["Ti", 0.585, 0.2167, 0.8883], ["Lu", 0.3237, 0.2966, 0.9334], ["O", 0.6642, 0.3706, 0.645], ["Ti", 0.9765, 0.1339, 0.9437], ["O", 0.383, 0.7639, 0.8542], ["Lu", 0.337, 0.08, 0.7264], ["Ti", 0.6149, 0.8068, 0.7884], ["Ti", 0.351, 0.4968, 0.6676], ["Ti", 0.1712, 0.6521, 0.6982], ["O", 0.4657, 0.4571, 0.6407], ["O", 0.6725, 0.2568, 0.8002], ["O", 0.8721, 0.1612, 0.6411], ["O", 0.9604, 0.9903, 0.9629], ["Ti", 0.4228, 0.617, 0.8544], ["O", 0.4495, 0.1487, 0.6866], ["O", 0.952, 0.1857, 0.6906], ["O", 0.7257, 0.3967, 0.9581], ["O", 0.7081, 0.7308, 0.7609], ["O", 0.6488, 0.8729, 0.9593], ["O", 0.1069, 0.5172, 0.8475], ["Ti", 0.2915, 0.5, 0.7951], ["Lu", 0.8633, 0.2563, 0.7898], ["Ti", 0.0124, 0.7864, 0.8916], ["O", 0.5191, 0.7851, 0.7531], ["O", 0.9622, 0.4536, 0.6401], ["Ti", 0.8591, 0.468, 0.931], ["O", 0.8548, 0.8478, 0.6859], ["O", 0.5357, 0.3099, 0.8559], ["Ti", 0.1741, 0.6619, 0.9436], ["O", 0.5011, 0.2999, 0.7424], ["O", 0.6733, 0.8739, 0.6407], ["O", 0.767, 0.331, 0.9007], ["O", 0.831, 0.9699, 0.7286], ["O", 0.1831, 0.4994, 0.6839], ["Lu", 0.7865, 0.1191, 0.8738], ["O", 0.3601, 0.1608, 0.6403], ["Ti", 0.9823, 0.5855, 0.8303], ["O", 0.9225, 0.8629, 0.8715], ["O", 0.3284, 0.9642, 0.8285], ["O", 0.7488, 0.7715, 0.8133], ["Ti", 0.5018, 0.8234, 0.6627]]}, "definitions": "The barrier for holes is the channel's valence edge less the insulator's, and that for electrons is the insulator's conduction edge less the channel's. By our own rule, the glass's valence edge passes over one filled level for every 20 anions, which in oxides usually puts it 0.2 to 0.7 eV under the highest, and with nitrogen can put it further. Its conduction edge passes over up to as many empty levels that are spread over fewer than ten atoms.", "run_times": ["r²SCAN and HSE06 on the channel's crystal (4 atoms): 11 s on 16 vCPUs (Intel Xeon).", "melt, quench and vibrations of the glass with PET-MAD, 6 runs (116 atoms): 1,855 to 2,951 s each on 4 vCPUs (AMD EPYC).", "r²SCAN relaxation of the glass in the DFT code, 6 runs (116 atoms): 301 to 1,488 s each on 16 vCPUs (Intel Xeon).", "levels of the glass in the DFT code, once with HSE06 and twice with dielectric-dependent PBE0, 6 runs (116 atoms): 698 to 1,049 s each on 16 vCPUs (Intel Xeon).", "melt and quench of the insulator on the channel with PET-MAD, 10 runs (293 atoms): 819 to 1,983 s each on 16 vCPUs (AMD EPYC, Intel Xeon).", "r²SCAN relaxation of the stack in the DFT code, 10 runs (383 atoms): 527 to 1,035 s each on 16 vCPUs (Intel Xeon)."]}